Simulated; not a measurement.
{"material": "Pbcn W₂C(010) on Pm-3m Ti₃AlC(110)", "family": "joints between two conductors", "design": {"substrate": "Ti3AlC", "film": "W2C", "fit": 1}, "method": "One abrupt interface between two stoichiometric slabs in vacuum, at 0 K, with the film strained to the substrate. Indices are on the axes of each space group's standard setting. Each crystal was relaxed beforehand in r²SCAN+rVV10 in VASP. The learned potential PET-MAD ranked its faces and endings, and with D3 chose the arrangement, and but for magnetic metals and some other magnets set the film's thinning and inner displacements and each slab's far face, which DFT holds as they are. r²SCAN+rVV10 in our DFT code (PAW, 480 eV, dipole correction) relaxed up to 6 Å on each side of the interface, and the same atoms of each slab alone, for up to three pairs of endings. The values are those of the pair with the highest work of separation less the cost of its two cuts, which is the potential's less what the bare slabs gain in DFT.", "check_against_measurements": {"summary": "The works were compared with published values for 30 pairs. The 6 pairs of solid elements, whose values rest on estimated surface energies, were 0.27 J/m² off (root mean square), but the 24 of a metal on a carbide, nitride or boride, mostly measured as liquid drops and then raised by 28% (the median by which the solid metals' calculated surface energies exceed their liquids' measured surface tensions), were 1.3 J/m² too high on average, and their differences hardly beat predicting none (1.15 against 1.26 J/m²). The work functions of 41 faces, nearly all of elements, were 0.31 eV off, and 0.11 eV too low on average. Works between other compounds, and the distance, are unchecked. About a fifth of the library was added after this comparison: most of its magnets, ordered alloys and semimetals, every crystal of over 24 atoms, and those with Pr, Nd or a noble gas.", "properties": {"work of separation": {"bar": "missed, with an error in a change of 1.18 J/m², against a bar of 0.45 and 1.44 for predicting no change", "least_change_taken_as_resolved": "1.45 J/m²"}, "contact potential": {"bar": "missed, with an error in a change of 0.41 eV, against a bar of 0.30 and 0.82 for predicting no change", "least_change_taken_as_resolved": "0.45 eV"}}}, "warnings": ["Nothing tests how far the two crystals would react in time, or whether this interface could be grown. Other faces, endings or oxygen contents can give very different values."], "caution": "Some of these results are doubtful; see the notes after them.", "substrate": {"formula": "Ti3AlC", "space_group": "Pm-3m", "lattice_lengths_A": [4.163, 4.163, 4.163], "face": "(110)", "cells_in_the_ending": 1, "outer_planes_before_relaxing": "Ti₂, TiAlC at 1.5 Å, Ti₂ at 2.9 Å", "on_the_relaxed_bare_face": "each element's outermost atom lies at a depth of 0.0 Å for Ti, 1.3 Å for C and 1.3 Å for Al", "bare_work_function_eV": 3.32}, "film": {"formula": "W2C", "space_group": "Pbcn", "lattice_lengths_A": [4.705, 6.063, 5.194], "face": "(010)", "cells_in_the_ending": 1, "outer_planes_before_relaxing": "W₂C, W₂C at 1.6 Å", "on_the_relaxed_bare_face": "each element's outermost atom lies at a depth of 0.0 Å for C and 0.3 Å for W", "note": "The lattice lengths are the unstrained crystal's, and the bare levels the strained film's.", "bare_work_function_eV": 4.78}, "fit": "4 cells of W₂C(010) on 4 of Ti₃AlC(110), with [10-1] along [1-11], in 98.0 Å² and 176 atoms; the film is strained by +4.7% and −4.2% in the plane and +0.3% along its normal", "values": {"work_of_separation_J_per_m2": 5.32, "shortest_distance_across_A": 2.01, "contact_potential_eV": 1.46}, "standard_errors": {"work_of_separation_J_per_m2": 0.16, "contact_potential_eV": 0.12, "shortest_distance_across_A": 0.02}, "definitions": {"work_of_separation_J_per_m2": "The energy to part the interface into two relaxed slabs, with the film still strained.", "shortest_distance_across_A": "The shortest distance between an atom of the substrate and one of the film.", "contact_potential_eV": "The film's work function less the substrate's, on the bare faces that join.", "standard_errors": "Rough allowances for tied endings, a field in a slab, charge in r²SCAN's bands or a semimetal's gap on the k-mesh. They aren't statistical, and leave out the method's own error."}, "search": ["the learned potential PET-MAD, with D3's dispersion, relaxed 48 placings of 6 pairs of endings, and has a work of separation of 5.58 J/m² for this one", "Ti₃AlC ends, before relaxing and in one cell of its face, in Ti₂, TiAlC at 1.5 Å, Ti₂ at 2.9 Å", "W₂C ends, before relaxing and in one cell of its face, in W₂C, W₂C at 1.6 Å"], "other_endings": ["in the same DFT with W₂C ending in W₂C, W₂C at 1.5 Å, which ranks 0.27 J/m² behind: contact potential +1.23 eV and work of separation 5.00 J/m², with a bare work function of 4.55 eV for W₂C and C–Ti nearest across (its joined cell's furthest atom, of Ti, moved 0.98 Å)", "in the same DFT with Ti₃AlC ending in Ti, TiAlC at 1.5 Å, Ti₂ at 2.9 Å (the cut goes through a plane of Ti₂, and leaves it partly filled, with Ti), which ranks 0.46 J/m² behind: contact potential +1.98 eV and work of separation 4.80 J/m², with a bare work function of 2.80 eV for Ti₃AlC and C–Ti nearest across (its joined cell's furthest atom, of Ti, moved 1.33 Å; less sure, for a rearranged joined cell)", "another pair of endings ties with the first, in this ranking or in the potential's alone, so its values could have come first"], "bonding": "shortest distance across 2.01 Å (C–Ti, the film's atom first); contacts within 1.17 times their covalent radii and 0.7 Å of both atoms' shortest: C–Ti 9.2 per nm² at 2.01–2.64 Å, W–C 2.0 per nm² at 2.41–2.50 Å, W–Ti 16.3 per nm² at 2.43–3.16 Å, W–Al 4.1 per nm² at 2.88–3.17 Å", "structure": {"cell_A": [[4.163, 5.887, 0.0], [-12.489, 5.887, 0.0], [0.0, 0.0, 35.84]], "symbols": "Ti Al C Ti Ti Ti Al C Ti Ti Ti Al C Ti Ti Ti Al C Ti Ti Ti Al C Ti Ti Ti Al C Ti Ti Ti Al C Ti Ti Ti Al C Ti Ti Ti Al C Ti Ti Ti Al C Ti Ti Ti Al C Ti Ti Ti Al C Ti Ti Ti Al C Ti Ti Ti Al C Ti Ti Ti Al C Ti Ti Ti Al C Ti Ti C W W W W C C W W W W C C W W W W C C W W W W C C W W W W C C W W W W C C W W W W C C W W W W C C W W W W C C W W W W C C W W W W C C W W W W C C W W W W C C W W W W C C W W W W C C W W W W C", "substrate_atoms": 80, "positions_from_the_learned_potential_A": [[-8.33, 8.83, 6.64], [-8.33, 5.89, 6.97], [-6.24, 8.83, 6.8], [-6.24, 7.32, 8.15], [-6.24, 10.34, 8.15], [-8.33, 5.88, 9.76], [-8.33, 8.83, 9.65], [-6.24, 5.89, 9.68], [-6.24, 10.3, 11.14], [-6.24, 7.36, 11.15], [-8.33, 8.88, 12.7], [-8.34, 5.94, 12.66], [-6.23, 8.84, 12.64], [-6.27, 7.36, 14.12], [-6.07, 10.28, 14.15], [-8.23, 6.19, 15.65], [-8.22, 8.88, 15.64], [-6.15, 5.89, 15.93], [-9.68, 4.69, 17.07], [-6.07, 7.96, 16.85], [-4.16, 8.83, 6.64], [-4.16, 5.89, 6.97], [-2.08, 8.83, 6.8], [-2.08, 7.32, 8.15], [-6.24, 4.45, 8.15], [-4.16, 5.88, 9.76], [-4.16, 8.83, 9.65], [-2.08, 5.89, 9.68], [-6.24, 4.41, 11.14], [-2.08, 7.36, 11.15], [-4.14, 8.78, 12.59], [-4.17, 5.89, 12.5], [-6.24, 2.96, 12.61], [-1.9, 7.45, 14.17], [-6.33, 4.53, 14.03], [-4.21, 5.89, 15.11], [-3.93, 8.9, 15.52], [-2.06, 5.88, 15.49], [-5.61, 3.88, 16.89], [-3.1, 6.79, 17.11], [-0.0, 2.94, 6.64], [-0.0, 0.0, 6.97], [-10.41, 8.83, 6.8], [-10.41, 7.32, 8.15], [2.08, 4.45, 8.15], [-8.33, 11.77, 9.76], [-0.0, 2.94, 9.65], [-10.41, 5.89, 9.68], [2.08, 4.41, 11.14], [-10.4, 7.36, 11.15], [0.0, 2.91, 12.53], [4.12, 5.88, 12.7], [2.07, 2.99, 12.67], [-10.55, 7.45, 14.18], [1.89, 4.46, 14.19], [4.0, 5.67, 15.61], [-0.16, 2.86, 15.54], [-10.42, 5.9, 15.54], [2.13, 3.76, 16.9], [-11.11, 7.11, 17.08], [-4.16, 2.94, 6.64], [-0.0, 5.89, 6.97], [-2.08, 2.94, 6.8], [-2.08, 1.44, 8.15], [-2.08, 4.45, 8.15], [0.0, 5.88, 9.76], [-4.16, 2.94, 9.65], [2.08, 5.89, 9.68], [-2.08, 4.41, 11.14], [-2.08, 1.47, 11.15], [-4.16, 3.01, 12.38], [0.04, 5.94, 12.55], [-2.07, 2.92, 12.6], [-2.2, 1.44, 14.14], [-1.87, 4.51, 13.91], [-0.17, 5.59, 16.75], [-4.12, 3.13, 14.92], [1.91, 5.85, 15.99], [-2.4, 4.15, 16.41], [-2.82, 1.85, 16.99], [-7.68, 6.71, 29.2], [-9.12, 5.33, 28.89], [-11.45, 6.63, 28.89], [-6.53, 5.86, 27.54], [-8.83, 7.57, 27.54], [-5.6, 9.66, 27.57], [-7.16, 4.51, 26.01], [-11.42, 6.81, 26.02], [-9.15, 5.15, 26.03], [-8.84, 7.6, 24.49], [-6.53, 5.83, 24.5], [-10.28, 5.98, 24.47], [-7.69, 6.72, 22.99], [-9.13, 5.1, 22.97], [-11.45, 6.85, 22.97], [-6.56, 5.9, 21.42], [-8.81, 7.54, 21.41], [-5.61, 9.64, 21.43], [-7.14, 4.54, 19.92], [-11.48, 6.77, 19.98], [-9.13, 5.16, 19.97], [-8.71, 7.48, 18.35], [-6.59, 5.87, 18.34], [-10.32, 5.95, 18.51], [-1.44, 3.77, 29.2], [-2.87, 2.39, 28.89], [-5.21, 3.68, 28.89], [-0.29, 2.92, 27.54], [-2.59, 4.62, 27.54], [0.64, 6.71, 27.57], [-0.92, 1.56, 26.01], [-5.17, 3.87, 26.02], [-2.91, 2.21, 26.03], [-2.6, 4.66, 24.49], [-0.28, 2.89, 24.5], [-4.04, 3.03, 24.47], [-1.42, 3.75, 23.01], [-2.87, 2.15, 22.99], [-5.19, 3.95, 23.0], [-0.33, 2.93, 21.42], [-2.57, 4.64, 21.54], [0.67, 6.69, 21.49], [-0.95, 1.53, 19.87], [-5.16, 3.9, 19.95], [-2.93, 2.16, 19.97], [-2.54, 4.55, 18.79], [-0.4, 2.98, 18.38], [-4.0, 3.12, 18.28], [-8.72, 11.13, 29.2], [2.33, 3.86, 28.89], [-0.0, 5.15, 28.89], [-7.57, 10.28, 27.54], [2.62, 6.09, 27.54], [-10.81, 8.18, 27.57], [-8.2, 8.92, 26.01], [0.03, 5.34, 26.02], [2.29, 3.68, 26.03], [2.61, 6.13, 24.49], [-7.57, 10.25, 24.5], [1.16, 4.51, 24.47], [-8.72, 11.11, 22.99], [2.32, 3.62, 22.96], [-0.0, 5.38, 23.01], [-7.61, 10.27, 21.4], [2.64, 6.05, 21.43], [-10.82, 8.18, 21.43], [-8.21, 8.88, 19.87], [0.05, 5.32, 20.01], [2.25, 3.61, 19.89], [2.6, 6.0, 18.35], [-7.79, 10.28, 18.36], [1.02, 4.55, 18.38], [-2.48, 8.18, 29.2], [-3.91, 6.8, 28.89], [-6.25, 8.1, 28.89], [-1.33, 7.33, 27.54], [-3.63, 9.04, 27.54], [-4.56, 5.24, 27.57], [-1.96, 5.98, 26.01], [-6.21, 8.28, 26.02], [-3.95, 6.62, 26.03], [-3.64, 9.07, 24.49], [-1.32, 7.3, 24.5], [-5.08, 7.45, 24.47], [-2.49, 8.22, 23.02], [-3.92, 6.59, 23.01], [-6.24, 8.33, 22.97], [-1.31, 7.39, 21.54], [-3.61, 9.02, 21.45], [-4.57, 5.26, 21.47], [-1.9, 6.06, 20.09], [-6.18, 8.3, 19.86], [-3.91, 6.65, 20.02], [-3.67, 9.03, 18.47], [-1.18, 7.4, 18.63], [-4.94, 7.28, 18.38]], "relaxed_positions_A": [[-8.33, 8.83, 6.64], [-8.33, 5.89, 6.97], [-6.24, 8.83, 6.8], [-6.24, 7.32, 8.15], [-6.24, 10.34, 8.15], [-8.33, 5.88, 9.76], [-8.33, 8.83, 9.65], [-6.24, 5.89, 9.68], [-6.24, 10.3, 11.14], [-6.24, 7.36, 11.15], [-8.32, 8.86, 12.71], [-8.33, 5.93, 12.65], [-6.24, 8.83, 12.64], [-6.25, 7.33, 14.12], [-6.08, 10.29, 14.13], [-8.22, 6.21, 15.62], [-8.2, 8.89, 15.62], [-6.19, 5.85, 16.0], [-9.64, 4.7, 17.08], [-6.08, 7.93, 16.89], [-4.16, 8.83, 6.64], [-4.16, 5.89, 6.97], [-2.08, 8.83, 6.8], [-2.08, 7.32, 8.15], [-6.24, 4.45, 8.15], [-4.16, 5.88, 9.76], [-4.16, 8.83, 9.65], [-2.08, 5.89, 9.68], [-6.24, 4.41, 11.14], [-2.08, 7.36, 11.15], [-4.15, 8.78, 12.57], [-4.17, 5.88, 12.54], [-6.24, 2.96, 12.63], [-1.97, 7.41, 14.15], [-6.34, 4.51, 14.07], [-4.26, 5.87, 15.2], [-3.97, 8.87, 15.5], [-2.05, 5.86, 15.5], [-5.61, 3.86, 16.92], [-3.04, 6.79, 17.14], [-0.0, 2.94, 6.64], [-0.0, 0.0, 6.97], [-10.41, 8.83, 6.8], [-10.41, 7.32, 8.15], [2.08, 4.45, 8.15], [-8.33, 11.77, 9.76], [-0.0, 2.94, 9.65], [-10.41, 5.89, 9.68], [2.08, 4.41, 11.14], [-10.4, 7.36, 11.15], [-0.0, 2.91, 12.52], [4.13, 5.86, 12.69], [2.08, 2.99, 12.67], [-10.54, 7.42, 14.15], [1.87, 4.44, 14.21], [4.0, 5.67, 15.62], [-0.17, 2.86, 15.55], [-10.41, 5.9, 15.53], [2.16, 3.79, 16.93], [-11.09, 7.11, 17.08], [-4.16, 2.94, 6.64], [-0.0, 5.89, 6.97], [-2.08, 2.94, 6.8], [-2.08, 1.44, 8.15], [-2.08, 4.45, 8.15], [0.0, 5.88, 9.76], [-4.16, 2.94, 9.65], [2.08, 5.89, 9.68], [-2.08, 4.41, 11.14], [-2.08, 1.47, 11.15], [-4.16, 2.99, 12.4], [0.03, 5.92, 12.55], [-2.09, 2.9, 12.63], [-2.2, 1.4, 14.17], [-1.89, 4.51, 13.91], [-0.17, 5.61, 16.79], [-4.16, 3.05, 14.95], [1.93, 5.85, 16.02], [-2.43, 4.15, 16.44], [-2.76, 1.87, 17.05], [-7.68, 6.71, 29.26], [-9.11, 5.33, 28.96], [-11.44, 6.62, 28.95], [-6.52, 5.86, 27.6], [-8.82, 7.56, 27.6], [-5.59, 9.65, 27.63], [-7.16, 4.5, 26.08], [-11.41, 6.81, 26.09], [-9.15, 5.15, 26.09], [-8.84, 7.6, 24.56], [-6.52, 5.83, 24.56], [-10.28, 5.97, 24.54], [-7.68, 6.72, 23.05], [-9.13, 5.12, 23.01], [-11.43, 6.83, 23.01], [-6.56, 5.89, 21.47], [-8.81, 7.54, 21.45], [-5.61, 9.64, 21.47], [-7.13, 4.52, 19.96], [-11.47, 6.75, 20.01], [-9.13, 5.16, 20.01], [-8.72, 7.47, 18.4], [-6.62, 5.86, 18.37], [-10.32, 5.94, 18.52], [-1.43, 3.76, 29.26], [-2.87, 2.38, 28.96], [-5.2, 3.68, 28.95], [-0.28, 2.92, 27.6], [-2.58, 4.62, 27.6], [0.65, 6.71, 27.63], [-0.91, 1.56, 26.08], [-5.16, 3.86, 26.09], [-2.9, 2.2, 26.09], [-2.59, 4.65, 24.56], [-0.27, 2.89, 24.56], [-4.03, 3.03, 24.54], [-1.41, 3.74, 23.07], [-2.86, 2.16, 23.04], [-5.18, 3.92, 23.04], [-0.32, 2.92, 21.46], [-2.57, 4.62, 21.57], [0.67, 6.7, 21.54], [-0.93, 1.54, 19.91], [-5.14, 3.88, 20.01], [-2.92, 2.16, 20.03], [-2.51, 4.56, 18.83], [-0.4, 3.01, 18.42], [-4.0, 3.14, 18.31], [-8.72, 11.12, 29.26], [2.34, 3.85, 28.96], [0.0, 5.15, 28.95], [-7.56, 10.28, 27.6], [2.62, 6.09, 27.6], [-10.8, 8.18, 27.63], [-8.2, 8.92, 26.08], [0.04, 5.33, 26.09], [2.3, 3.67, 26.09], [2.61, 6.13, 24.56], [-7.56, 10.25, 24.56], [1.17, 4.5, 24.54], [-8.72, 11.11, 23.05], [2.31, 3.63, 23.01], [0.01, 5.35, 23.04], [-7.62, 10.26, 21.44], [2.66, 6.06, 21.48], [-10.82, 8.17, 21.46], [-8.2, 8.88, 19.92], [0.06, 5.33, 20.05], [2.26, 3.64, 19.95], [2.63, 6.0, 18.41], [-7.75, 10.28, 18.41], [1.03, 4.56, 18.4], [-2.47, 8.18, 29.26], [-3.91, 6.8, 28.96], [-6.24, 8.09, 28.95], [-1.32, 7.33, 27.6], [-3.62, 9.03, 27.6], [-4.55, 5.24, 27.63], [-1.95, 5.97, 26.08], [-6.2, 8.28, 26.09], [-3.94, 6.62, 26.09], [-3.63, 9.07, 24.56], [-1.31, 7.3, 24.56], [-5.07, 7.45, 24.54], [-2.48, 8.22, 23.09], [-3.91, 6.6, 23.06], [-6.24, 8.32, 23.01], [-1.3, 7.39, 21.58], [-3.6, 9.02, 21.5], [-4.57, 5.27, 21.51], [-1.9, 6.07, 20.13], [-6.17, 8.27, 19.93], [-3.9, 6.66, 20.08], [-3.67, 9.01, 18.52], [-1.15, 7.4, 18.65], [-4.93, 7.26, 18.41]], "largest_force_eV_per_A": 0.043}, "notes_on_the_results": {"warnings": ["The joined cell has rearranged, moving an atom of Ti in Ti₃AlC by 1.3 Å, and another search could end elsewhere."]}, "run_times": ["structure search with the learned potential PET-MAD and D3 (176 atoms): 396 s on 16 vCPUs (Intel Xeon).", "r²SCAN+rVV10 relaxation of a slab in our DFT code, 7 runs (80 to 176 atoms): 95 to 480 s each on 16 vCPUs (Intel Xeon).", "r²SCAN+rVV10 single point of a slab in our DFT code, 3 runs (176 atoms): 306 to 553 s each on 60 vCPUs (AMD EPYC, Intel Xeon).", "r²SCAN+rVV10 single point of a slab in our DFT code, 4 runs (80 to 96 atoms): 123 to 421 s each on 16 vCPUs (Intel Xeon)."]}